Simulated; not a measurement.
{"formula": "LiPbNpBr6", "space_group": "P-31c", "property": "magnetic ground state among collinear orders", "method": {"name": "r²SCAN+rVV10", "program": "dft", "known_error": "On compounds of Ce, Yb and the actinides in our tests, it told rightly whether a magnet has a net moment or is an antiferromagnet in 29 of 41, and gave moments to 30 of 43 that have no magnetic order."}, "notes": ["The moments are spins alone, and a site's is that within a sphere whose radius is about 0.4 of its atom's shortest bond.", "The values with spin–orbit coupling rest on a further run, with no atom moved and the spins started along c. All the others leave it out. A small change in an actinide's spin doesn't show that the coupling matters little.", "A partly filled 5f shell has several states in r²SCAN, and a calculation can end in one that is up to 0.1 eV per atom above the lowest, with another gap and another ranking of the magnetic orders.", "The moments on neptunium are the spins alone, without the orbital moment, which opposes the spin and is usually as large or larger. The real moments on neptunium, and their order, may be quite different, or they may vanish.", "r²SCAN puts the filled 5f levels of neptunium too high and the empty ones too low, so the real gap may be much wider than r²SCAN's, as it was by 1.5 to 2 eV in our tests of three dioxides.", "With spin–orbit coupling a gap in r²SCAN+rVV10 is usually too narrow, so it needn't be nearer the real one than the gap without."], "caution": "Some of these results are doubtful; see the notes after them.", "values": {"magnetic_order": "ferromagnetic", "kind_of_order_is_decided_in_this_method": false, "net_moment_μB_per_formula_unit": 4.0, "magnetisation_T": 0.16, "site_moments_μB": {"Np": 3.76}, "with_spin_orbit": {"sizes_of_spin_moments_μB": {"Np": 3.62}, "net_spin_moment_μB_per_formula_unit": 3.88}, "without_it_on_the_same_k_points": {"sizes_of_spin_moments_μB": {"Np": 3.76}, "net_spin_moment_μB_per_formula_unit": 4.0}, "list_of_orders_from_another_structure_or_filling": [{"order": "spins opposed in 2/3 of the Np–Np pairs at 7.18 Å and half at 7.67 Å", "energy_meV_per_magnetic_atom": -31}, {"order": "spins opposed in 2/3 of the Np–Np pairs at 7.18 Å and 2/3 at 7.67 Å", "energy_meV_per_magnetic_atom": -30}, {"order": "parallel spins", "energy_meV_per_magnetic_atom": 0}, {"order": "spins opposed in 2/3 of the Np–Np pairs at 7.18 Å and 1/3 at 7.67 Å", "energy_meV_per_magnetic_atom": 0.0}]}, "structure": {"cell": {"a": 7.151, "c": 13.025}, "sites": [["Li", "2c", "1/3", "2/3", 0.25], ["Pb", "2b", 0, 0, 0], ["Np", "2d", "2/3", "1/3", 0.25], ["Br", "12i", 0.0172, 0.3612, 0.1277]], "relaxed_in": "r²SCAN+rVV10", "starting_structure": "a calculated one from the Alexandria database"}, "ground_state": {"method": "r²SCAN+rVV10", "program": "dft", "energy_above_hull_meV_per_atom": 56}, "notes_on_the_results": {"notes": ["By their coarse meshes of k-points, the list's energies can be several meV off.", "The magnetic order is undecided, since the lowest states are too close to rank with confidence. One of them has opposed spins and no net moment, and the values are for another.", "This is the lowest state found from six collinear starts. The list's distances and energies, per Np, are from rougher runs with fewer k-points, on the structure to which parallel spins first relaxed. With the two compared states relaxed and with the full k-points, the best other state lies 0.1 meV per Np higher. The gap depends on the order: in r²SCAN+rVV10 and on the same k-points, another state, with opposed spins and no net moment, has a gap that is 0.05 eV wider. The list leaves out further states, from +0.1 up.", "Parallel spins gain 58 meV per Np by a distortion that changes the crystal's symmetry, to which an opposed order led, and the comparison allows for that. Much of that gain may come from another filling of the f orbitals, and not from the atoms' moves.", "A distortion to a lower symmetry strains the crystal by up to 0.8% and shifts atoms by up to 0.03 Å, which is averaged out in the structure that is given.", "The list is from before parallel spins gained 58 meV per Np, so its differences hold much of that gain, and aren't couplings of the spins."]}}